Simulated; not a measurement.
{"formula": "Al(HPO4)(H2PO4)·H2O", "space_group": "P2_1/c", "property": "orbital make-up of the electronic states", "method": {"name": "r²SCAN+rVV10, with Löwdin's projections of the states", "program": "our DFT code", "known_error": "In our tests on 61 crystals, our DFT code and VASP agreed within 0.05 eV on a centre and 1 point on a share nine times in ten, but another choice of orbitals often changes a share by 10 to 60% of itself, and typically moves a centre by 0.1 eV, or by 0.3 for an early metal's d and 0.7 for a metal's p."}, "notes": ["Our DFT code projects the states on free atoms' orbitals, made orthogonal by Löwdin's method, and our own script averages over energy, so counts and shares are approximate.", "A shell's centre is the mean energy of the middle 80% of its filled states, over all its element's atoms, and its marks are the means around their 10% and 90% points. Its count includes its share of the bonds, so a formally empty shell has one too.", "What a shell has below the lowest energy that is counted, as in the 2s bands of N, O and F, is left out, so its count can be short.", "Energies are from the valence-band top, and states are counted down to −12 eV. A shell may have gaps between its marks, so its centre is a mean and needn't be a level. Weight in a distant band can pull a mark far out, and the centre too.", "The shares of the highest filled and the lowest empty state are means over any states that are degenerate with them. Those within 0.3 eV can differ, since a flatter band nearby can outweigh that state.", "The remaining notes are on the crystal's structure and ground state.", "The gap in r²SCAN+rVV10 is typically 20 to 30% too narrow, by our tests."], "caution": "Some of these results are doubtful; see the notes after them.", "values": {"filled_shells": {"Al 3p": {"electrons_per_atom": 0.8, "centre_eV": -5.24, "lower_mark_eV": -7.7, "upper_mark_eV": -2.5}, "H 1s": {"electrons_per_atom": 0.4, "centre_eV": -7.14, "lower_mark_eV": -9.4, "upper_mark_eV": -4.3}, "P 3p": {"electrons_per_atom": 1.1, "centre_eV": -5.34, "lower_mark_eV": -7.8, "upper_mark_eV": -2.5}, "O 2p": {"electrons_per_atom": 5.1, "centre_eV": -3.1, "lower_mark_eV": -7.4, "upper_mark_eV": -0.5}}, "shares_within_0.3_eV_of_the_valence_band_top_percent": {"O 2p": 98, "the rest": 2}, "shares_within_0.3_eV_of_the_conduction_band_bottom_percent": {"H 1s": 36, "O 2p": 4, "Al 3p": 2, "P 3p": 1, "the rest": 57}, "shares_of_the_highest_filled_state_percent": {"O 2p": 98, "the rest": 1}, "shares_of_the_lowest_empty_state_percent": {"H 1s": 38, "O 2p": 3, "the rest": 59}}, "structure": {"cell": {"a": 7.753, "b": 9.117, "c": 9.281, "beta": 111.02}, "sites": [["Al", "4e", 0.1299, 0.2167, 0.435], ["H", "4e", 0.1187, 0.0902, 0.1365], ["H", "4e", 0.2326, 0.6144, 0.2389], ["H", "4e", 0.2585, 0.0371, 0.0632], ["H", "4e", 0.373, 0.7023, 0.5787], ["H", "4e", 0.442, 0.6445, 0.9283], ["P", "4e", 0.1331, 0.6193, 0.8667], ["P", "4e", 0.3785, 0.1023, 0.7668], ["O", "4e", 0.0306, 0.6518, 0.9732], ["O", "4e", 0.0818, 0.7184, 0.7265], ["O", "4e", 0.117, 0.0422, 0.3203], ["O", "4e", 0.1537, 0.103, 0.0454], ["O", "4e", 0.2844, 0.2016, 0.8439], ["O", "4e", 0.3498, 0.5641, 0.2932], ["O", "4e", 0.3425, 0.6564, 0.9702], ["O", "4e", 0.3395, 0.1378, 0.5982], ["O", "4e", 0.4065, 0.6134, 0.6463]], "relaxed_in": "r²SCAN+rVV10", "starting_structure": "a calculated one from the Materials Project"}, "ground_state": {"method": "r²SCAN+rVV10", "program": "our DFT code", "energy_above_hull_meV_per_atom": 0, "magnetic_order": "none"}, "notes_on_the_results": {"notes": ["The rest of the states lies in shells that aren't named, such as most elements' outer s, or in no orbital, as between the atoms. At the conduction-band bottom it is so large that the named shells are a poor description."]}, "run_times": {"this_property": ["Our DFT code, r²SCAN+rVV10 single point with density of states (68 atoms, 36 k-points, 336-point k-mesh for the density of states): 2.8 min on 16 vCPUs (AMD EPYC)."]}}